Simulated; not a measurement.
{"molecule": "Co(MeCp)(chd)", "what": "The cross section and rate for the ionisation of (1,3-cyclohexadiene)(methylcyclopentadienyl)cobalt by electrons, with its polarisability, in the gas", "formula": "C12H15Co", "ligands": {"MeCp": "methylcyclopentadienyl", "chd": "1,3-cyclohexadiene"}, "about": "Each species is calculated as one molecule in vacuum, in its lowest form found. Molecules are chosen to fill series, and some have never been made.", "series": ["The ions of Co(chd)X, in the gas", "The ions of Co(MeCp)L (L neutral), in the gas"], "method": {"structure": "The lowest form found of the neutral, a singlet, from starts that the learned potential OrbMol-v2 proposed. It was relaxed in ωB97X-D3(BJ), in PySCF.", "cross_section": "The binary-encounter-Bethe (BEB) model of Kim and Rudd (Phys. Rev. A 50, 3954), a formula with no fitted constant, on the binding and kinetic energies of Hartree–Fock orbitals from PySCF 2.15.1. Those are in def2-TZVP. The level with the largest share (30%) of the orbital that ωB97X-D3(BJ)'s ion lacks is moved to ωB97M-V's vertical ionisation energy, as is any that lies above that, and the others keep Hartree–Fock's energies, which are often too deep. The rates depend strongly on those levels, so they're rougher than the peak. It's the total over all the ions that a collision gives, but leaves out excitation followed by autoionisation. Orbitals of like energies are listed together. Atoms beyond Ne have that basis uncontracted, and SBKJC core potentials, after Huo and Kim (Chem. Phys. Lett. 319, 576). Ionisation from those cores is left out.", "on_G₀W₀'s_levels": "The same sum, on ωB97X-D3(BJ)'s orbitals in that basis, with their binding energies from PySCF's G₀W₀ (density-fitted, by analytic continuation), and with no level moved. Each estimates a band of the photoelectron spectrum, without spin–orbit coupling, though beyond about 20 eV a real band often breaks up into satellites. Levels that DFT puts deeper than 40 eV only keep DFT's energies, and are marked so. A level's make-up is Löwdin's, in the free atoms' orbitals.", "dipole_and_polarisability": "ωB97M-V without its VV10 term, in PySCF, with all electrons in x2c-TZVPPall and diffuse functions. The polarisability is the electronic part alone, from the dipole in small static fields."}, "checks_against_measurements": ["On 1 measured peak cross section of a transition metal's compound, BEB on Hartree–Fock's levels is off by 0.30 Å² (2.0%), but that is too few to judge. BEB on G₀W₀'s levels is off by 9.7%.", "The rates, and the cross sections away from the peak, aren't checked.", "On 23 measured first photoelectron bands of transition metals' compounds (mostly closed shells), G₀W₀ is off by a mean of 0.25 eV (2.6%) and at most 0.7 eV, which passes the limit of 5% that was set beforehand. Their deeper levels aren't checked.", "On 16 measured polarisabilities (of hydrides, halides, three metallocenes and OsO4), ωB97M-V is off by a mean of 0.31 Å³ (3.6%), which passes the limit of 6% that was set beforehand, as do its trends. It had no case like this one, so this counts as unchecked."], "doubts": ["Some of these results are doubtful; see the notes after them."], "vertical_ionisation_energy_eV": {"ωB97M-V": 6.6, "PBE0-D3(BJ)": 6.47, "r²SCAN-D4": 6.58, "B2GP-PLYP-D3(BJ)": 7.95}, "Hartree–Fock_orbitals_[binding_eV,kinetic_eV,electrons]": [[7.7, 57.5, 2], [8.9, 41.9, 2], [9.1, 44.6, 2], [9.9, 71.4, 2], [11.5, 33.7, 2], [12.3, 59.0, 2], [12.4, 41.9, 2], [13.2, 30.6, 2], [13.3, 113.3, 2], [13.4, 130.9, 2, "moved to the ionisation energy"], [14.0, 87.9, 2], [14.2, 42.1, 2], [14.3, 66.3, 2], [14.7, 63.6, 2], [14.8, 35.7, 2], [15.0, 51.4, 2], [15.2, 97.3, 2], [15.4, 76.1, 2], [15.7, 41.6, 2], [15.8, 31.6, 2], [16.2, 44.7, 2], [16.6, 26.5, 2], [17.9, 36.7, 2], [18.4, 29.2, 2], [19.1, 52.7, 2], [20.0, 39.1, 2], [20.4, 36.9, 2], [21.9, 37.7, 2], [22.3, 37.7, 2], [24.6, 39.5, 2], [26.5, 41.0, 4], [27.6, 38.3, 4], [30.6, 38.1, 2], [32.3, 38.4, 2], [80.8, 115.2, 6], [124.0, 60.7, 2], [305.4, 435.9, 24]], "BEB_cross_section_Å²": {"8 eV": 0.204, "10 eV": 1.05, "12 eV": 2.33, "15 eV": 4.81, "20 eV": 10.3, "30 eV": 19.1, "50 eV": 27.2, "70 eV": 29.4, "100 eV": 29.3, "200 eV": 24.2, "500 eV": 14.7, "1000 eV": 9.07}, "its_peak": {"eV": 82, "Å²": 29.7}, "BEB_rate_coefficient_for_Maxwellian_electrons_m³_per_s": {"kT = 2 eV": {"value": 1.3e-15, "with_the_methods'_highest_and_lowest_ionisation_energies": [1.1e-15, 1.4e-15]}, "kT = 3 eV": {"value": 7.9e-15, "with_the_methods'_highest_and_lowest_ionisation_energies": [6.8e-15, 8e-15]}, "kT = 5 eV": {"value": 4.2e-14, "with_the_methods'_highest_and_lowest_ionisation_energies": [3.9e-14, 4.2e-14]}, "kT = 10 eV": {"value": 2e-13, "with_the_methods'_highest_and_lowest_ionisation_energies": [1.9e-13, 2e-13]}}, "on_G₀W₀'s_levels": {"G₀W₀_levels_[binding_eV,kinetic_eV,electrons,make-up]": [[7.1, 77.4, 2, "68% C 2p, 24% Co 3d"], [7.3, 185.2, 2, "87% Co 3d"], [7.7, 152.8, 2, "71% Co 3d, 22% C 2p"], [8.2, 55.7, 2, "77% C 2p"], [8.3, 166.2, 2, "74% Co 3d, 20% C 2p"], [9.0, 81.0, 2, "60% C 2p, 30% Co 3d"], [9.0, 103.2, 2, "53% C 2p, 42% Co 3d"], [10.7, 36.8, 2, "80% C 2p"], [11.6, 39.9, 4, "76% C 2p"], [12.4, 35.9, 4, "66% C 2p, 30% H 1s"], [12.7, 40.0, 2, "85% C 2p"], [13.0, 30.4, 2, "74% C 2p, 21% H 1s"], [13.5, 36.2, 6, "74% C 2p"], [13.7, 39.6, 2, "70% C 2p, 23% H 1s"], [14.3, 31.5, 4, "68% C 2p, 25% H 1s"], [14.6, 29.8, 2, "75% C 2p"], [15.2, 24.4, 2, "74% C 2p"], [16.1, 36.1, 2, "38% H 1s, 35% C 2p"], [16.7, 31.9, 4, "62% C 2p, 24% H 1s"], [17.6, 33.8, 2, "51% C 2p, 25% H 1s"], [17.9, 36.4, 2, "51% C 2p, 23% C 2s"], [19.2, 38.7, 2, "45% C 2p, 33% C 2s"], [19.7, 38.4, 2, "40% C 2p, 35% C 2s"], [21.3, 40.7, 2, "46% C 2s, 29% C 2p"], [22.3, 42.8, 2, "55% C 2s, 30% C 2p"], [22.8, 41.6, 2, "59% C 2s, 23% C 2p"], [23.7, 39.1, 4, "57% C 2s, 24% C 2p"], [25.9, 38.8, 2, "67% C 2s"], [27.0, 38.9, 2, "63% C 2s, 25% C 2p"], [67.9, 114.3, 6, "99% Co 3p", "DFT's"], [105.9, 60.2, 2, "96% Co 3s", "DFT's"], [279.6, 435.5, 24, "99% C 1s", "DFT's"]], "BEB_cross_section_Å²": {"8 eV": 0.211, "10 eV": 1.34, "12 eV": 2.83, "15 eV": 6.4, "20 eV": 13.6, "30 eV": 24.2, "50 eV": 33.1, "70 eV": 35.2, "100 eV": 34.6, "200 eV": 28.2, "500 eV": 17.0, "1000 eV": 10.5}, "its_peak": {"eV": 77, "Å²": 35.3}, "BEB_rate_coefficient_for_Maxwellian_electrons_m³_per_s": {"kT = 2 eV": 1.7e-15, "kT = 3 eV": 1e-14, "kT = 5 eV": 5.4e-14, "kT = 10 eV": 2.5e-13}, "agreement": "Its first level, at 7.07 eV, is 7% above ωB97M-V's vertical ionisation energy. Its peak is 19% above that on Hartree–Fock's levels, and its rate at kT = 3 eV is 28% above theirs."}, "in_ωB97M-V": {"dipole_moment_D": 0.59, "mean_polarisability_Å³": 23.0}, "atoms_in_ωB97X-D3(BJ)_Å": "Co 0.000 0.000 0.000; C 0.814 -1.815 -0.458; C 1.353 -1.336 0.779; C 2.803 -1.087 1.075; C 0.270 -1.194 1.704; C -0.934 -1.559 1.043; C -0.599 -1.930 -0.295; H 1.384 -2.036 -1.360; H 3.349 -0.802 0.164; H 3.275 -1.996 1.485; H 2.925 -0.282 1.815; H 0.361 -0.837 2.730; H -1.937 -1.535 1.467; H -1.307 -2.236 -1.065; C -0.026 1.383 -2.520; C 1.303 1.773 -1.850; C 1.219 1.539 -0.352; C 0.064 1.919 0.395; C -1.169 1.559 -0.225; C -1.012 0.890 -1.475; H -0.459 2.235 -3.076; H 0.134 0.583 -3.260; H 2.132 1.171 -2.257; H 1.560 2.829 -2.055; H 2.175 1.581 0.183; H 0.102 2.283 1.426; H -2.120 1.629 0.309; H -1.906 0.393 -1.871", "notes_on_the_results": {"doubts": ["The double hybrid lies 1.35 eV outside the other functionals' range for the vertical ionisation energy. Either side may be wrong, as where one determinant describes a species badly.", "In the reference determinant of B2GP-PLYP-D3(BJ), Co(MeCp)(chd)⁺ at the neutral's structure is a mixture of spins (⟨S²⟩ is 1.50, against 0.75 for a pure doublet), which makes B2GP-PLYP-D3(BJ) less sure."]}, "run_times": ["ωB97X-D3(BJ) relaxations of a neutral species, with its vibrations, and its single points in four functionals and with spin–orbit coupling, and its ions at that structure, its Hartree–Fock orbitals and its dipole in small fields, in PySCF (28 atoms): 1,434 s on 16 vCPUs (AMD EPYC).", "ωB97X-D3(BJ) single points of a neutral and its cation, with the neutral's Hartree–Fock orbitals and G0W0 levels, in PySCF (28 atoms): 454 s on 16 vCPUs (AMD EPYC)."]}